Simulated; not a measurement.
{"formula": "Ni2IrTe4", "space_group": "C2/m", "property": "relaxed structure and formation energy", "method": {"name": "r²SCAN", "program": "our DFT code", "known_error": "On compounds other than oxides and halides in our tests, it missed measured formation enthalpies by 0.06 eV per atom and volumes by 1.6% on average. Its competing phases and elements may have used any of our builds. Put on one zero, their energies agreed within 0.13 meV per atom in nine of ten, but about one magnetic run in fifty ended in another state."}, "notes": ["A learned potential took the relaxation's first steps, and DFT finished it. No distortion of lower symmetry was looked for, except any that an order of spins or orbitals brings, so the crystal may be unstable against one.", "The values with spin–orbit coupling rest on a further run, with no atom moved. All the others leave it out. In our tests on six compounds, our DFT code and VASP differed by 0.01 eV per atom on average in the coupling's effect on the formation energy.", "The hull is built from a list of measured and predicted phases of these elements, in the same method. Most of those were relaxed by a learned potential and then loosely by DFT, which in a few left the potential's cell as it was.", "In our tests the cohesive energies of 22 transition metals missed by 0.4 eV per atom on average, and a compound carries its elements' errors in proportion.", "The states at the Fermi level are averaged over about 0.1 eV.", "A label such as Te1 counts that element's sites, in the structure's order.", "The formation energy is relative to ferromagnetic fcc Ni, fcc Ir and trigonal Te.", "Our list of phases has no other structure of this formula, so none was compared."], "values": {"formation_energy_eV_per_atom": -0.176, "energy_above_hull_meV_per_atom": 84, "cohesive_energy_eV_per_atom": 3.82, "band_gap_eV": 0.0, "states_at_fermi_level_per_eV_per_atom": 0.52, "unenhanced_sommerfeld_coefficient_mJ_per_K2_per_mol_of_atoms": 1.22, "density_g_per_cm3": 9.23, "volume_Å3_per_atom": 21.07, "magnetic_order": "none", "formation_energy_with_spin_orbit_eV_per_atom": -0.164, "band_gap_with_spin_orbit_eV": 0.0, "states_at_fermi_level_with_spin_orbit_per_eV_per_atom": 0.52, "dimensions_of_bonding": 3, "is_polar": false, "nearest_neighbours_Å": {"Ni–Te": 2.56, "Ir–Te": 2.69}, "neighbours": {"Ni": "6 Te at 2.56 to 2.76 Å and 1 Ir at 2.89 Å [NiTe₆ octahedron, angles 79 to 104°]", "Ir": "6 Te (4 at 2.69 and 2 at 2.71 Å) and 2 Ni at 2.89 Å [IrTe₆ octahedron, angles 83 to 97°]", "Te1": "3 Ni (2 at 2.56 and 1 at 2.59 Å) and 1 Ir at 2.71 Å", "Te2": "3 Ni (1 at 2.64 and 2 at 2.76 Å) and 2 Ir at 2.69 Å"}, "shortest_distances_of_other_pairs_Å": {"Ni–Ni": 3.64}, "lowest_mixture_of_other_formulas": [{"formula": "IrTe2", "space_group": "Pnma", "share_of_atoms": 0.429, "formation_energy_eV_per_atom": -0.346, "structure_is_from": "the Materials Project"}, {"formula": "Ni3Te4", "space_group": "Fd-3m", "share_of_atoms": 0.333, "formation_energy_eV_per_atom": -0.221, "structure_is_by_analogy": true}, {"formula": "Ni3Te2", "space_group": "R32", "share_of_atoms": 0.238, "formation_energy_eV_per_atom": -0.162, "structure_is_by_analogy": true}], "energy_above_that_mixture_meV_per_atom": 84}, "structure": {"cell": {"a": 12.595, "b": 4.033, "c": 6.672, "beta": 119.5}, "sites": [["Ni", "4i", 0.2623, 0, 0.285], ["Ir", "2a", 0, 0, 0], ["Te", "4i", 0.1224, 0, 0.467], ["Te", "4i", 0.3652, 0, 0.0224]], "relaxed_in": "r²SCAN", "before_relaxation": {"source": "a calculated one from the Alexandria database", "space_group": "C2/m", "cell": {"a": 12.602, "b": 4.076, "c": 6.721, "beta": 120}, "sites": [["Ni", "4i", 0.2611, 0, 0.2811], ["Ir", "2a", 0, 0, 0], ["Te", "4i", 0.1224, 0, 0.4694], ["Te", "4i", 0.3643, 0, 0.021]]}}, "notes_on_the_results": {"notes": ["Through its 6 Te, Ni shares a face with 1 Ir, edges with 6 Ni, and corners with 6 Ir. Through its 6 Te, Ir shares faces with 2 Ni, edges with 2 Ir, and corners with 12 Ni.", "The IrTe₂ in the mixture lies 37 meV per atom below a measured form, which is in space group P-3m1 (COD 9009106).", "The Ni₃Te₂ in the mixture lies 14 meV per atom below a measured form, which is in space group P2_1/m (COD 1533591).", "No lower state came from starting with parallel or opposed spins."]}, "run_times": {"relaxation_and_ground_state": ["The learned potential PET-OMat, first guess at the structure, which DFT may not use (7 atoms): 8 s on 4 vCPUs (AMD EPYC).", "Our DFT code, r²SCAN single point, 8 runs (7 atoms): from 7 s (240 k-points, light settings) to 19 s (240 k-points, spin-polarised, light settings) on 4 vCPUs, summing to 1.7 min.", "Our DFT code, r²SCAN single point, 5 runs: from 13 s (7 atoms, 648 k-points) to 31 s (14 atoms, 120 k-points, spin-polarised, light settings) on 16 vCPUs, summing to 1.9 min.", "Our DFT code, r²SCAN relaxation (7 atoms, 288 k-points, 7 steps): 12 s on 16 vCPUs (Intel Xeon).", "Our DFT code, r²SCAN single point with band energies (7 atoms, 300 k-points, bands at 414 k-points): 28 s on 16 vCPUs (Intel Xeon).", "Our DFT code, r²SCAN single point with density of states (7 atoms, 135 k-points, 1,080-point k-mesh for the density of states): 12 s on 16 vCPUs (Intel Xeon).", "Our DFT code, r²SCAN+SOC single point with density of states (7 atoms, 135 k-points, 1,080-point k-mesh for the density of states): 35 s on 16 vCPUs (Intel Xeon).", "Together these used 62 vCPU-minutes."]}}